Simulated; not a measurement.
{"reaction": "SnMe3(NHMe) → SnHMe3 + HN=CH2", "what": "β-Hydride elimination from NHMe in trimethyl(methylamido)tin, in the gas", "ligands": {"Me": "methyl", "NHMe": "methylamido"}, "about": "Each species is calculated as one uncharged molecule in vacuum, in its lowest form found, whatever its form in a real solid, liquid or vapour. Molecules are chosen to fill series, and some have never been made.", "series": ["β-Hydride elimination from NHMe in MMe3(NHMe), in the gas", "β-Hydride elimination from X in SnMe3X, in the gas", "β-Hydride elimination from NHMe in Sn(NHMe)Z3, in the gas"], "method": {"program": "The DFT code, in Gaussian basis sets, with all electrons and scalar relativity (X2C).", "structures": "Shapes, conformers and spins were searched with the learned potential OrbMol-v2. The lowest few of each spin were then relaxed in PBE0-D3(BJ), which also gave the harmonic vibrations. That used x2c-TZVPPall on C and H, and the energies' basis on other atoms.", "energies": "Single points on those structures, each with a search for lower electronic states, in x2c-TZVPPall (quadruple zeta from K on) with added diffuse functions, and with no counterpoise correction. Open shells are unrestricted, and so is a singlet where that lowers it. Each species has the spin that is lowest in ωB97M-V, which is the main method. ωB97M(2) is a double hybrid.", "CCSD(T)": "On restricted Hartree–Fock orbitals, in x2c-TZVPPall, plus MP2's change on going to x2c-QZVPPall with added diffuse functions. Hf to Hg instead have cc-pwCVTZ-PP and cc-pwCVQZ-PP, with core potentials. The valence is correlated, with any shells just under it, and the rest is frozen. It isn't extrapolated to a complete basis.", "thermal_terms": "An ideal gas at 1 bar, of rigid rotors with PBE0-D3(BJ)'s unscaled harmonic vibrations. The entropy of modes under about 100 cm⁻¹ is damped by Grimme's formula. Only one conformer counts, so entropies and free energies of floppy molecules are rough. All the methods share these terms, and the spin–orbit shift.", "charges_and_bond_orders": "Intrinsic charges and spin populations come from the DFT code's own form of intrinsic atomic orbitals, and bond orders are Wiberg–Mayer indices in similar orbitals.", "spin_orbit_coupling": "Its shift is that of self-consistent two-component PBE0, in a triple-zeta basis with spin–orbit core potentials on heavy atoms. A light degenerate radical has its first-order lowering instead, and a free F, Cl or Br atom has its hydride's shift plus that lowering (an atom's from the DFT code's built-in PBE atom)."}, "check_against_measurements": "This kind of step is unchecked, as the check had no such case. On 16 measured enthalpies of reductive elimination (of H2, CH4, SiH4 or a halogen, mostly from groups 13 and 14), ωB97M-V is off by a mean of 11 kJ/mol (3.7%), and passes the marks that were set beforehand.", "check_of_the_search": "Of 139 random reactions that were searched again, with 2.5 times the effort and other random starts, 0 of 263 species and 2 of 32 saddles came out over 4 kJ/mol lower. The largest fall in a barrier was 41 kJ/mol (13%). The reaction enthalpies moved by a mean of 0.1 kJ/mol (0.04%). That leaves out 1 whose repeat hadn't ended.", "products_less_reactants": {"enthalpy_at_298_K_kJ_per_mol": {"ωB97M-V": 102.6, "PBE0-D3(BJ)": 113.3, "r²SCAN-D4": 108.6, "ωB97M(2)": 104.7, "CCSD(T)": 101.5}, "agreement": "The 5 values agree on its sign. They span 12 kJ/mol, or 11% of ωB97M-V's.", "its_parts_kJ_per_mol": {"ωB97M-V electronic energy": 119.3, "spin–orbit shift": -0.1, "PBE0-D3(BJ) zero-point energy": -17.4, "heating to 298 K": 0.8}, "PBE0-D3(BJ)_entropy_at_298_K_J_per_mol_K": 141, "ωB97M-V_Gibbs_energy_at_1_bar_kJ_per_mol": {"298 K": 60, "500 K": 30, "700 K": 0}, "D3(BJ)_dispersion's_part_of_PBE0's_value_kJ_per_mol": 9.9}, "barrier": {"path": "One step, in the reactant's spin, in which a hydrogen moves from the ligand's β carbon to the centre, through a four-membered ring. No other mechanism was searched, and one may be faster.", "search": "It's the lowest found in 16 tries with the learned potential OrbMol-v2, refined in PBE0-D3(BJ). It was followed downhill to both sides in PBE0-D3(BJ) too.", "check_against_measurements": "This reaction counts as unchecked, as the check had too few cases like it. A check on 9 measured activation energies (of β-hydride elimination from alkyls of B, Al and Ga, and of the decay of SiH4, Si2H6 and GeH4) missed its marks, as only 5 gave a saddle in PBE0. With ωB97M-V added for such saddles, 9 of the same cases give one, and ωB97M-V is off by a mean of 10 kJ/mol (6.3%), and most on Si2H6, whose saddle lies under its products. Its changes between like molecules are 83% off, and too few are clear for a verdict.", "from_the_separate_reactants_to_the_saddle_without_tunnelling": {"enthalpy_at_298_K_kJ_per_mol": {"ωB97M-V": 254.9, "PBE0-D3(BJ)": 246.8, "r²SCAN-D4": 233.9, "ωB97M(2)": 259.7, "CCSD(T)": 258.2}, "agreement": "The 5 values agree on its sign. They span 26 kJ/mol, or 10% of ωB97M-V's.", "its_parts_kJ_per_mol": {"ωB97M-V electronic energy": 271.5, "spin–orbit shift": 0.0, "PBE0-D3(BJ) zero-point energy": -14.3, "heating to 298 K": -2.3}, "PBE0-D3(BJ)_entropy_at_298_K_J_per_mol_K": -19, "ωB97M-V_Gibbs_energy_at_1_bar_kJ_per_mol": {"298 K": 260, "500 K": 262, "700 K": 264}, "D3(BJ)_dispersion's_part_of_PBE0's_value_kJ_per_mol": -1.9}, "saddle_in_PBE0-D3(BJ)": {"imaginary_wavenumber_cm⁻¹": 769, "breaking": [{"bond": "C–H", "length_Å": 1.425, "order": 0.45}, {"bond": "Sn–N", "length_Å": 2.467, "order": 0.24}], "forming": [{"bond": "Sn–H", "length_Å": 1.932, "order": 0.34}], "moving_hydrogen's_intrinsic_charge_e": -0.1, "centre's_intrinsic_charge_e": 1.31, "atoms_Å": "Sn 0.000 0.000 0.000; C -2.095 -0.358 -0.195; H -2.404 -1.059 0.580; H -2.310 -0.787 -1.171; H -2.638 0.578 -0.064; C 0.209 1.782 1.249; H -0.413 1.697 2.139; H -0.101 2.662 0.680; H 1.249 1.909 1.550; C 1.427 0.213 -1.567; H 2.338 -0.306 -1.271; H 1.039 -0.261 -2.466; H 1.650 1.265 -1.743; C 0.863 -2.315 0.747; N 0.210 -2.420 -0.430; H 1.939 -2.139 0.682; H 0.621 -1.105 1.459; H 0.616 -2.941 1.613; H -0.692 -2.859 -0.289"}}, "rates": {"method": "Transition-state theory for this one path, with no tunnelling or recrossing. It's capped where the step or its reverse would outrun the collisions of hard spheres 5 Å across. It's the forward rate alone, in the high-pressure limit, so a small molecule at a reactor's pressure can be far slower, and a surface far faster. The rates aren't checked against measurements, and an error of 10 kJ/mol changes one 8-fold at 300 °C. The methods share their entropies, whose error can be tenfold too, and isn't in the spread.", "200 °C": {"log10_of_the_rate_per_s": {"ωB97M-V": -15.9, "PBE0-D3(BJ)": -15.1, "r²SCAN-D4": -13.6, "ωB97M(2)": -16.5, "CCSD(T)": -16.3}, "spread_across_methods_in_powers_of_ten": 2.8, "in_ωB97M-V": {"set_by": "the saddle", "ΔH_kJ_per_mol": 254, "log10_of_the_prefactor_of_exp(−ΔH/RT)_per_s": 12.1}}, "300 °C": {"log10_of_the_rate_per_s": {"ωB97M-V": -10.9, "PBE0-D3(BJ)": -10.1, "r²SCAN-D4": -9.0, "ωB97M(2)": -11.3, "CCSD(T)": -11.2}, "spread_across_methods_in_powers_of_ten": 2.3, "in_ωB97M-V": {"set_by": "the saddle", "ΔH_kJ_per_mol": 254, "log10_of_the_prefactor_of_exp(−ΔH/RT)_per_s": 12.3}}, "400 °C": {"log10_of_the_rate_per_s": {"ωB97M-V": -7.3, "PBE0-D3(BJ)": -6.7, "r²SCAN-D4": -5.7, "ωB97M(2)": -7.7, "CCSD(T)": -7.6}, "spread_across_methods_in_powers_of_ten": 2.0, "in_ωB97M-V": {"set_by": "the saddle", "ΔH_kJ_per_mol": 254, "log10_of_the_prefactor_of_exp(−ΔH/RT)_per_s": 12.4}}}, "species": [{"species": "SnMe3(NHMe)", "name": "trimethyl(methylamido)tin", "formula": "C4H13NSn", "spin": "singlet", "starts_relaxed": {"by the learned potential": 24, "by DFT, until clearly higher": 1}, "in_PBE0-D3(BJ)": {"bonds_to_the_centre": [{"ligand": "Me", "count": 2, "distances_Å": {"Sn–C": 2.14}, "bond_order": 0.88, "relaxed_force_constant_N_per_m": 217, "ligand's_intrinsic_charge_e": -0.28}, {"ligand": "Me", "count": 1, "distances_Å": {"Sn–C": 2.153}, "bond_order": 0.84, "relaxed_force_constant_N_per_m": 206, "ligand's_intrinsic_charge_e": -0.31}, {"ligand": "NHMe", "count": 1, "distances_Å": {"Sn–N": 2.042}, "bond_order": 0.81, "relaxed_force_constant_N_per_m": 252, "ligand's_intrinsic_charge_e": -0.4}], "angles_degrees": {"C–Sn–C": [110, 112, 113], "C–Sn–N": [105, 111]}, "centre's_charge_e": {"intrinsic": 1.28, "Bader": 1.74}, "dipole_moment_D": 0.96, "highest_filled_level_eV": -6.08, "orbital_gap_eV": 5.69, "zero_point_energy_kJ_per_mol": 423.3, "entropy_at_298_K_J_per_mol_K": 455, "strongest_harmonic_infrared_bands_[cm⁻¹,km/mol]": [[484, 79], [777, 156], [1115, 88], [2964, 102], [3043, 47]], "atoms_Å": "Sn 0.000 0.000 0.000; C -2.008 0.055 -0.737; H -2.702 -0.283 0.033; H -2.102 -0.598 -1.605; H -2.280 1.070 -1.027; C 0.253 1.278 1.713; H -0.471 1.019 2.485; H 0.110 2.323 1.435; H 1.257 1.162 2.122; C 1.456 0.466 -1.498; H 2.461 0.351 -1.093; H 1.339 -0.209 -2.345; H 1.336 1.493 -1.842; C 1.626 -2.311 1.068; N 0.347 -1.953 0.485; H 1.743 -3.399 1.110; H 2.436 -1.937 0.436; H 1.803 -1.923 2.083; H -0.414 -2.370 1.003"}}, {"species": "SnHMe3", "name": "hydridotrimethyltin", "formula": "C3H10Sn", "spin": "singlet", "starts_relaxed": {"by the learned potential": 16, "by DFT, until clearly higher": 1}, "in_PBE0-D3(BJ)": {"bonds_to_the_centre": [{"ligand": "H", "count": 1, "distances_Å": {"Sn–H": 1.722}, "bond_order": 0.92, "relaxed_force_constant_N_per_m": 208, "ligand's_intrinsic_charge_e": -0.17}, {"ligand": "Me", "count": 3, "distances_Å": {"Sn–C": 2.146}, "bond_order": 0.89, "relaxed_force_constant_N_per_m": 214, "ligand's_intrinsic_charge_e": -0.29}], "angles_degrees": {"C–Sn–C": [110], "C–Sn–H": [109]}, "centre's_charge_e": {"intrinsic": 1.03, "Bader": 1.55}, "dipole_moment_D": 0.58, "highest_filled_level_eV": -7.83, "orbital_gap_eV": 7.56, "zero_point_energy_kJ_per_mol": 300.8, "entropy_at_298_K_J_per_mol_K": 370, "strongest_harmonic_infrared_bands_[cm⁻¹,km/mol]": [[513, 147], [765, 155], [787, 101], [1889, 217], [3155, 43]], "atoms_Å": "Sn 0.000 0.000 0.000; H -1.042 -1.278 0.495; C 1.783 -0.826 -0.864; H 2.446 -0.023 -1.187; H 1.535 -1.443 -1.728; H 2.308 -1.441 -0.134; C -1.004 1.217 -1.455; H -1.919 1.633 -1.033; H -0.357 2.038 -1.764; H -1.262 0.625 -2.333; C 0.515 1.197 1.705; H -0.380 1.625 2.156; H 1.028 0.592 2.452; H 1.176 2.009 1.400"}}, {"species": "HN=CH2", "name": "methanimine", "formula": "CH3N", "smiles": "C=N", "spin": "singlet"}], "run_times": ["search over shapes, conformers and spins, with the learned potential OrbMol-v2, 3 runs (5 to 19 atoms): 16 to 139 s each on 4 vCPUs (AMD EPYC).", "PBE0-D3(BJ) relaxations and vibrations, in the DFT code (19 atoms): 147 s on 8 vCPUs (AMD EPYC).", "single points in four functionals, with PBE0's charges and bond orders, in the DFT code, 2 runs (19 atoms): 113 s each on 8 vCPUs (AMD EPYC).", "PBE0-D3(BJ) relaxations and vibrations, in the DFT code, 2 runs (5 to 14 atoms): 31 to 156 s each on 4 vCPUs (AMD EPYC).", "single points in four functionals, with PBE0's charges and bond orders, in the DFT code, 2 runs (5 to 14 atoms): 21 to 93 s each on 4 vCPUs (AMD EPYC).", "PBE0 single points without and with spin–orbit coupling, in the DFT code, 2 runs (19 atoms): 12 to 14 s each on 8 vCPUs (AMD EPYC).", "CCSD(T) in a triple-zeta basis, and MP2 in a quadruple-zeta one, in the DFT code, 3 runs (14 to 19 atoms): 51 to 300 s each on 16 vCPUs (AMD EPYC).", "PBE0 single points without and with spin–orbit coupling, in the DFT code, 2 runs (5 to 14 atoms): 6 to 12 s each on 4 vCPUs (AMD EPYC).", "CCSD(T) in a triple-zeta basis, and MP2 in a quadruple-zeta one, in the DFT code (5 atoms): 10 s on 4 vCPUs (AMD EPYC).", "search for the saddle point, with the learned potential OrbMol-v2 (19 atoms): 517 s on 4 vCPUs (AMD EPYC).", "PBE0-D3(BJ) saddle search and vibrations, in the DFT code (19 atoms): 450 s on 8 vCPUs (AMD EPYC)."]}